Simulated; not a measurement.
{"formula": "KGeAs", "space_group": "P6_3mc", "property": "orbital make-up of the electronic states", "method": {"name": "r²SCAN+rVV10, with Löwdin's projections of the states", "program": "our DFT code", "known_error": "In our tests on 61 crystals, our DFT code and VASP agreed within 0.05 eV on a centre and 1 point on a share nine times in ten, but another choice of orbitals often changes a share by 10 to 60% of itself, and typically moves a centre by 0.1 eV, or by 0.3 for an early metal's d and 0.7 for a metal's p."}, "notes": ["Our DFT code projects the states on free atoms' orbitals, made orthogonal by Löwdin's method, and our own script averages over energy, so counts and shares are approximate.", "A shell's centre is the mean energy of the middle 80% of its filled states, over all its element's atoms, and its marks are the means around their 10% and 90% points. Its count includes its share of the bonds, so a formally empty shell has one too.", "Energies are from the valence-band top, and states are counted down to −17 eV. A shell may have gaps between its marks, so its centre is a mean and needn't be a level. Weight in a distant band can pull a mark far out, and the centre too.", "The shares of the highest filled and the lowest empty state are means over any states that are degenerate with them. Those within 0.3 eV can differ, since a flatter band nearby can outweigh that state.", "The rest of the states lies in shells that aren't named, such as most elements' outer s, or in no orbital, as between the atoms. Most metals' empty p shells aren't projected on, so their neighbours' counts and shares take in part of that weight."], "caution": "The crystal's structure or ground state is in some doubt; see the notes after the results.", "structure": {"cell": {"a": 3.873, "c": 12.36}, "sites": [["K", "2b", "1/3", "2/3", 0], ["Ge", "2a", 0, 0, 0.2078], ["As", "2b", "1/3", "2/3", 0.3046]], "relaxed_in": "r²SCAN+rVV10", "starting_structure": "a calculated one, made by putting other elements into a structure from the Materials Project or the Crystallography Open Database and relaxing it with the learned potential PET-OMat"}, "values": {"filled_shells": {"K 3p": {"electrons_per_atom": 6.0, "centre_eV": -15.08, "lower_mark_eV": -15.3, "upper_mark_eV": -15.0}, "Ge 4s": {"electrons_per_atom": 1.6, "centre_eV": -8.02, "lower_mark_eV": -12.2, "upper_mark_eV": -2.9}, "Ge 4p": {"electrons_per_atom": 2.6, "centre_eV": -3.12, "lower_mark_eV": null, "upper_mark_eV": -1.1}, "As 4s": {"electrons_per_atom": 1.6, "centre_eV": -10.86, "lower_mark_eV": -12.7, "upper_mark_eV": -6.1}, "As 4p": {"electrons_per_atom": 3.7, "centre_eV": -3.06, "lower_mark_eV": -7.3, "upper_mark_eV": -1.1}}, "shares_within_0.3_eV_of_the_valence_band_top_percent": {"As 4p": 50, "Ge 4p": 30, "Ge 4s": 8, "As 4s": 1, "the rest": 11}, "shares_within_0.3_eV_of_the_conduction_band_bottom_percent": {"Ge 4p": 35, "As 4p": 18, "As 4s": 11, "Ge 4s": 11, "the rest": 24}, "shares_of_the_highest_filled_state_percent": {"As 4p": 56, "Ge 4p": 24, "Ge 4s": 13, "the rest": 7}, "shares_of_the_lowest_empty_state_percent": {"Ge 4p": 35, "As 4s": 27, "Ge 4s": 14, "the rest": 24}}, "ground_state": {"method": "r²SCAN+rVV10", "program": "our DFT code", "energy_above_hull_meV_per_atom": 25, "magnetic_order": "none"}, "notes_on_the_results": {"notes": ["Part of Ge 4p lies far down, among the s bands, which pull its lower mark down to −9.7 eV, so that isn't given as a value.", "The highest energy at which K 3p holds most of the states is −14.94 eV, and the next band begins 1.70 eV above that.", "The remaining notes are on the crystal's structure and ground state.", "At its size, the gap in r²SCAN+rVV10 is typically 20 to 40% too narrow, by our tests, and can be under half the real one."]}, "run_times": {"this_property": ["Our DFT code, r²SCAN+rVV10 single point with density of states (6 atoms, 243 k-points, 1,445-point k-mesh for the density of states): 18 s on 16 vCPUs (Intel Xeon)."]}}